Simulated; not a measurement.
{"formula": "FeRh4Pt", "space_group": "P4/mmm", "property": "magnetic moments under pressure", "method": {"name": "r²SCAN, from cells of slightly less and more volume with the shape and atoms relaxed, at 0 K", "program": "dft", "known_error": "In our tests of r²SCAN on three strongly magnetic metals, the net moment's fall with pressure was within 12% of the measured one in two of them, but three times too small in YFe₂, and in 29 crystals whose d ln m/d ln V was 1 or more, another meta-GGA found no magnetic order in half, and typically differed by a factor of two in the rest."}, "notes": ["The values leave out spin–orbit coupling.", "The remaining notes are on the crystal's structure and ground state.", "r²SCAN puts the magnetic metals Cr, Fe and Co too low in energy beside many of their compounds, so one that has been made can seem unstable, most of all where that element is among its competing phases.", "r²SCAN can give a metal moments that are too large, or that the real one lacks, and can choose the wrong order."], "structure": {"cell": {"a": 2.715, "c": 11.22}, "sites": [["Fe", "1a", 0, 0, 0], ["Rh", "2g", 0, 0, 0.3246], ["Rh", "2h", 0.5, 0.5, 0.1559], ["Pt", "1d", 0.5, 0.5, 0.5]], "relaxed_in": "r²SCAN", "starting_structure": "a calculated one from the Alexandria database"}, "values": {"log_moment_slope_with_log_volume": 1.15, "hydrostatic_bulk_modulus_GPa": 251}, "ground_state": {"method": "r²SCAN", "program": "dft", "energy_above_hull_meV_per_atom": 92, "magnetic_order": "antiferromagnetic"}, "notes_on_the_results": {"notes": ["With 2% less and more volume (steps of 0.02 in ln V), and the shape and atoms relaxed, in the same magnetic order, the pressure changes by +5.28 and −4.77 GPa, which is a bulk modulus of 251 GPa. Each 1% of volume changes a by 0.33% and c by 0.33%.", "The integral of the spin density's size, which is 0.73 μB per atom, changes by −2.31% when squeezed and by +2.30% when stretched, so d ln m/d ln V is 1.15."]}, "run_times": {"this_property": ["r²SCAN relaxation in a fixed cell, 5 runs (12 atoms, 675 k-points, spin-polarised): from 18 s (1 step) to 44 s (4 steps) on 16 vCPUs (Intel Xeon), summing to 2.6 min."]}}